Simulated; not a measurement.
{"title": "A matched pair for the selective deposition of Ru: Ru(tmm)(CO)₃, with hexyne as the inhibitor, on oxidised Cu and on SiO₂", "precursor": "Ru(tmm)(CO)₃ [tricarbonyl(trimethylenemethane)ruthenium]", "inhibitor": "hexyne [3-hexyne]", "series": ["Selective deposition: Ru(tmm)(CO)₃ [tricarbonyl(trimethylenemethane)ruthenium], after hexyne [3-hexyne], on two surfaces. The first is each member in turn, and the second is amorphous SiO₂ with 4.1 OH per nm²", "Selective deposition: Ru(tmm)(CO)₃ [tricarbonyl(trimethylenemethane)ruthenium], after each inhibitor, on two surfaces. The first is Cu₂O(100) with 5.6 bridging OH per nm² (a model of copper's native oxide), and the second is amorphous SiO₂ with 4.1 OH per nm²"], "method": "Plane-wave PAW DFT, on periodic slabs. Learned potentials quenched any glass and proposed the poses and paths, and r²SCAN+rVV10 refined the lowest, so it gives the structures, bond lengths and charges. The other functionals' energies are single points on those structures, with hybrids only where the slab has a gap. A lower pose or path may exist, and only a few sorts of first reaction were searched. On a layer those were up to three sorts at what is left of the surface, and one attack on the inhibitor.", "known_errors": "Such calculations failed our test of whether they predict a measured selectivity. A kinetic rule, which we fixed beforehand, turned their energies into a call of growth on one surface, on the other, or with no selectivity. It was right for 22 of 50 published cases (44%), where always saying “no selectivity” is right for 25. Of the 25 selective cases it got 6 and had 3 backwards, and it called 9 of the other 25 selective. Where all the functionals agreed it was right for 19 of 38. On 24 further cases it got 11, as does that same guess. This tests the slabs, the energies and that rule together, and says nothing of any one energy's accuracy. The simpler comparisons of rates that are given here weren't tested themselves, and neither they nor the methods' agreement should be read as a forecast of whether or where a film grows. Each surface is one small, ideal patch, which is taken to stay as it is. A rate is that of the most reactive site that was found, however scarce, so a face with few such sites can seem as reactive as one with many. Steps, grain boundaries, dirt, later reactions, the precursor's decomposition in the gas and the growth of nuclei are left out, so a ratio of first steps' rates isn't a film's selectivity. This method's transition states missed our check against measurements: r²SCAN+rVV10 put 18 of 19, mostly of small molecules on silicon and metals, lower against the gas than experiments do, and was off by 0.38 eV on average (76% of their mean size, or 3.7 decades in a rate at 250 °C), and rev-vdW-DF2 by 0.30 eV (59%). A second check judged r²SCAN+rVV10's mean errors by pass marks that we fixed beforehand. Its measurements are mostly of small molecules, and its desorptions mostly of weakly bound ones, near 200 K. The 55 free-energy barriers to desorption from metals were 22% off, mostly too high, which passes, but is no better than guessing one value for all (rev-vdW-DF2 was 30% off, mostly too low, and misses). Without Au and Ag r²SCAN+rVV10's error is 32%, which would miss. The 31 on bare oxides and graphite were 18% off, which passes (rev-vdW-DF2 was 29% off, and misses). The 20 prefactors of desorption were 1.5 decades off, mostly too high, which only just passes, but is no better than guessing one value for all. The 16 free-energy barriers to a first reaction on metals were 26% off, mostly too low, which misses (rev-vdW-DF2 was 26% off, mostly too low, and misses). The 14 free-energy barriers to a layer's decomposition on metals were 51% off, mostly too high, which misses, and is no better than guessing one value for all (rev-vdW-DF2 was 50% off, and misses). The worst was four times too high, in a perfect layer that left its fragments no free site, and 3 more layers gave no value. The 10 chances that a precursor reacts at a collision were 4.2 decades off, too high in 8, which misses, and is no better than guessing one value for all (rev-vdW-DF2 was 4.0 decades off, too high in 8, and misses). About half of those references are our estimates from the dose that saturates a face, whereas the calculation is for its best site. The 12 chances that H₂ or CH₄ reacts at a collision with a metal were 1.6 decades off, too high in 12, which passes (rev-vdW-DF2 was 1.0 decades off, too high in 10, and passes). The 43 full layers' densities were 27% off, which misses. On metals the outcome was right for 42 of 43 molecules that react on heating, and 18 of 27 that leave whole, which misses. Another 5 of its slowest cases hadn't ended. No rate was checked for a precursor of Mo, Ru or Hf, on a native oxide, or for any precursor on a layer. The SiO₂ slab isn't in its lowest form. The values here count from the slab as it was prepared, unless they say otherwise.", "definitions": "Energies are electronic ones, in eV, with no zero-point term. A binding energy, a top and a reaction energy count from the surface and the molecule apart, and are negative where they lie lower. A reaction's top is its highest saddle, or what stands in for one, and its products may lie higher still. Its barrier is that top above the whole molecule's bound state, as it's given. No barrier was searched between that state and the gas or a path's start, so the desorption barrier is taken as the binding's size. A reaction's values are those of the site where its path was followed, and its product may lie lower at another. A table of the fastest reaction's rates takes each method's own fastest at each temperature. But on a layer each reaction's way in from the gas was followed too, and gives the top where it's the harder step. A star marks what is bound to the surface, and ·H a molecule or ligand that has taken up a hydrogen.", "rates": {"about": "Rates are by transition-state theory, from each named method's energies on r²SCAN+rVV10's structures, with a value for each temperature. The spread is the range of the methods' logarithms. rev-vdW-DF2 and optB88-vdW are close kin, so their agreement shows little. Gases are ideal, with their translation, rigid rotation, symmetry number and spin. Calculated vibrations are r²SCAN+rVV10's harmonic ones, of the whole molecule and of the surface's light atoms that it engages. A small imaginary one counts as real, and any under 50 cm⁻¹ is raised to that. Estimated vibrations come from a rule of ours, which turns a gas's rigid motions into soft vibrations and is fitted to calculated ones, so their prefactors are only typical ones. On 919 calculated states, most of them outside that fit, it misses the free energy's thermal part by 12% on average (about 13-fold in a rate at 280 °C), and by far more with bulky ligands, so it's shifted to match a like calculated state where there is one. Every site is taken to cover 0.2 nm², to match the calculated one, to ignore its neighbours and to trap each molecule that strikes it while it's empty. Desorption follows from that by detailed balance. “At once” marks a constant over kT/h, about 10¹³ s⁻¹, where this theory fails and no spread is given. A reaction's rate is how fast an unreacted site is converted for good, if that were its only reaction. A product can fall back until its by-product leaves, or until a further step uses it up, which is assumed to take a second. Only the time that a site spends unreacted is counted, so a rate can exceed that step's. The rate includes the wait for a molecule, so it can't exceed the collisions, and methods that all reach that limit may still differ on the barrier. Tunnelling, other conformers and a weakly bound molecule's free gliding are left out, so the spread isn't the whole error. These are single steps on an ideal face, and not rates of growth.", "celsius": [150, 250, 350], "pressures_Pa": {"precursor": 10, "inhibitor": 100}}, "surfaces": {"oxidised Cu": {"is": "Cu₂O(100) with 5.6 bridging OH per nm² (a model of copper's native oxide)", "note": "A real native oxide is disordered, can have Cu(II) at its top, and has the metal beneath it. This slab has none of those, and no Cu that lacks a bond.", "slab's_band_edges_from_the_vacuum_eV": {"r²SCAN+rVV10": {"highest_filled": -4.16, "lowest_empty": -3.0}, "HSE06-D3(BJ)": {"highest_filled": -4.9, "lowest_empty": -2.51}}}, "SiO₂": {"is": "amorphous SiO₂ with 4.1 OH per nm²", "note": "This is one patch of 1.5 nm² of one glass, whose sites differ from each other and from other patches'. It has strained small rings, and hollows about 5 Å deep.", "its_form_here": "These are the values of another form of the surface, 0.02 eV below the prepared one in r²SCAN+rVV10, to which it relaxed once a molecule was taken off.", "slab's_band_edges_from_the_vacuum_eV": {"r²SCAN+rVV10": {"highest_filled": -7.92, "lowest_empty": -1.73}, "HSE06-D3(BJ)": {"highest_filled": -8.86, "lowest_empty": -1.55}}}}, "precursor_on_the_clean_surfaces": {"SiO₂": {"cell": "1.45 nm², 101 atoms before the gas, 1×1 k-points and 540 eV", "whole_molecule": {"shortest_distances_Å": {"its O to the face's H": 2.04}, "bader_charge_of_the_bound_molecule_e": 0.04, "binding_energy_eV": {"r²SCAN+rVV10": -0.86, "rev-vdW-DF2": -0.73, "optB88-vdW": -1.06, "HSE06-D3(BJ)": -0.93, "ωB97M-V": -0.89, "spread": "0.33 eV (38%)"}, "vibrations": "calculated", "desorption": {"log10_prefactor_per_second_at_250_C": 17.6, "log10_rate_constant_per_second": {"r²SCAN+rVV10": [8.8, 10.5, 11.6], "rev-vdW-DF2": [10.3, 11.7, 12.7], "optB88-vdW": [6.3, 8.5, 9.9], "HSE06-D3(BJ)": [7.9, 9.8, 11.0], "ωB97M-V": [8.4, 10.2, 11.4], "spread": [4.0, 3.2, 2.8]}}}, "fastest_reaction_by_r²SCAN+rVV10_at_250_C": {"equation": "O–H* + Ru(tmm)(CO)₃ → O–Ru(CO)₃(tmm·H)*", "doubts": ["Some of these results are doubtful; see the notes after them."], "sort": "addition of the face's O–H to its tmm ligand and its Ru", "lengths_at_its_top_Å": {"O–H, parting": 1.51, "H–C, forming": 1.3, "Ru–O, forming": 3.41}, "bader_charge_of_the_gas's_atoms_at_its_end_e": 0.73, "barrier_eV": {"r²SCAN+rVV10": 1.03, "rev-vdW-DF2": 0.96, "optB88-vdW": 0.96, "HSE06-D3(BJ)": 1.05, "ωB97M-V": 1.02, "spread": "0.09 eV (9%)"}, "top_eV": {"r²SCAN+rVV10": 0.17, "rev-vdW-DF2": 0.24, "optB88-vdW": -0.1, "HSE06-D3(BJ)": 0.12, "ωB97M-V": 0.13, "spread": "0.34 eV (200%)"}, "vibrations": "calculated", "log10_prefactor_per_second_at_250_C": 12.0, "notes_on_the_results": {"doubts": ["By r²SCAN+rVV10 at 250 °C its product mostly falls back, so its rate rests on the assumed further step, and would be higher if that is quicker.", "Its reaction energy is that of a lower form of the product, to which no way was calculated."]}}, "other_reactions": [{"equation": "Ru(tmm)(CO)₃ → Ru(tmm)(CO)₂* + CO", "doubts": ["Some of these results are doubtful; see the notes after them."], "r²SCAN+rVV10": {"top_eV": 1.03, "reaction_energy_with_the_by_product_in_the_gas_eV": 0.93}, "notes_on_the_results": {"doubts": ["Its saddle is very loose, or another motion's."]}}]}}, "inhibitor_on_the_clean_surfaces": {"oxidised Cu": {"cell": "1.43 nm², 120 atoms before the gas, 1×1 k-points and 540 eV", "whole_molecule": {"shortest_distances_Å": {"its C to the face's H": 2.33}, "bader_charge_of_the_bound_molecule_e": 0.0, "binding_energy_eV": {"r²SCAN+rVV10": -0.8, "rev-vdW-DF2": -0.64, "optB88-vdW": -0.81, "HSE06-D3(BJ)": -0.84, "spread": "0.20 eV (25%)"}, "vibrations": "calculated", "desorption": {"log10_prefactor_per_second_at_250_C": 16.8, "log10_rate_constant_per_second": {"r²SCAN+rVV10": [8.4, 10.1, 11.1], "rev-vdW-DF2": [10.4, 11.6, 12.5], "optB88-vdW": [8.3, 9.9, 11.0], "HSE06-D3(BJ)": [7.9, 9.7, 10.8], "spread": [2.5, 1.9, 1.7]}}}, "fastest_reaction_by_r²SCAN+rVV10_at_250_C": {"equation": "O–H* + hexyne → O–(hexyne·H)*, with one of the face's O pulled off it and onto the C", "doubts": ["Some of these results are doubtful; see the notes after them."], "sort": "addition of the face's O–H across its C≡C bond", "lengths_at_its_top_Å": {"O–C, forming": 2.21}, "bader_charge_of_the_gas's_atoms_at_its_end_e": 0.76, "barrier_eV": {"r²SCAN+rVV10": 1.24, "rev-vdW-DF2": 1.33, "optB88-vdW": 1.41, "HSE06-D3(BJ)": 1.98, "spread": "0.74 eV (60%)"}, "top_eV": {"r²SCAN+rVV10": 0.44, "rev-vdW-DF2": 0.69, "optB88-vdW": 0.6, "HSE06-D3(BJ)": 1.14, "spread": "0.70 eV (159%)"}, "reaction_energy_eV": {"r²SCAN+rVV10": -1.62, "rev-vdW-DF2": -1.33, "optB88-vdW": -1.4, "HSE06-D3(BJ)": -1.5, "spread": "0.29 eV (18%)"}, "vibrations": "calculated", "log10_prefactor_per_second_at_250_C": 11.3, "notes_on_the_results": {"doubts": ["Its top is that of an earlier step, on the one way that DFT traced back from its path's start, and another way might be lower."]}}, "log10_rate_of_the_fastest_reaction_per_site_per_second": {"r²SCAN+rVV10": [-5.9, -4.9, -4.1], "rev-vdW-DF2": [-8.9, -7.2, -6.1], "optB88-vdW": [-7.7, -6.4, -5.4], "HSE06-D3(BJ)": [-14.2, -11.5, -9.7], "spread": [8.3, 6.6, 5.6]}}}, "inhibitor_layers": {"oxidised Cu": {"form": "a layer of C₆H₁₁ from hexyne, held by C–O and C–Cu bonds, in place of some of the face's H (hexyne + H* → C₆H₁₁*)", "molecules_in_the_cell": 4, "molecules_per_nm2": 2.8, "height_Å": 4.5, "bonds_to_the_face": {"C–O": {"for_each_molecule": 1.0, "mean_Å": 1.35}, "C–Cu": {"for_each_molecule": 0.5, "mean_Å": 2.14}}, "share_of_the_face_hidden_from_above": 0.89, "widest_opening_from_above_Å": 1.8, "widest_opening_with_one_missing_Å": 5.0, "face's_protons_left_in_the_cell": {"O–H": 4}, "energy_of_adding_the_first_eV": {"r²SCAN+rVV10": -1.74, "rev-vdW-DF2": -1.53, "optB88-vdW": -1.66, "HSE06-D3(BJ)": -1.81, "spread": "0.28 eV (16%)"}, "notes_on_the_results": {"doubts": ["By r²SCAN+rVV10 this form wouldn't be taken up in 100 s at 100 Pa and then stay for a second, between 100 and 300 °C, so the layer may not form."]}}, "SiO₂": {"form": "a layer of C₆H₁₁ from hexyne, held by C–O bonds, in place of some of the face's H (hexyne + H* → C₆H₁₁*)", "doubts": ["Some of these results are doubtful; see the notes after them."], "molecules_in_the_cell": 5, "molecules_per_nm2": 3.4, "height_Å": 4.4, "bonds_to_the_face": {"C–O": {"for_each_molecule": 1.0, "mean_Å": 1.39}}, "share_of_the_face_hidden_from_above": 0.94, "widest_opening_from_above_Å": 1.2, "widest_opening_with_one_missing_Å": 4.1, "face's_protons_left_in_the_cell": {"O–H": 1}, "energy_of_adding_the_first_eV": {"r²SCAN+rVV10": -1.68, "rev-vdW-DF2": -1.61, "optB88-vdW": -1.79, "HSE06-D3(BJ)": -1.78, "ωB97M-V": -1.64, "spread": "0.18 eV (11%)"}, "notes_on_the_results": {"doubts": ["By r²SCAN+rVV10 this form wouldn't be taken up in 100 s at 100 Pa and then stay for a second, between 100 and 300 °C, so the layer may not form.", "The layer with a hole lies 0.3 eV above the best packing of as many molecules, and one of its face's atoms is 1.6 Å from its place on the clean face. So the hole may be more reactive than a site that was never filled."]}}}, "precursor_on_a_full_layer": {"oxidised Cu": "It isn't given here, since this layer isn't shown to stay at any of these temperatures, by any of the methods.", "SiO₂": "It wasn't calculated, since this layer isn't shown to stay at any of these temperatures, by any of the methods."}, "precursor_on_a_layer_with_one_molecule_missing": {"oxidised Cu": "It isn't given here, since this layer isn't shown to stay at any of these temperatures, by any of the methods.", "SiO₂": "It wasn't calculated, since this layer isn't shown to stay at any of these temperatures, by any of the methods."}, "comparison": {"about": "These are calculated steps on ideal slabs, and no forecast of whether or where a film grows, even where the methods agree. A rule that we built on such steps called 22 of 50 published cases of selective deposition rightly (44%), where always saying “no selectivity” gets 25. What follows comes from the same states as the rates above. The precursor's uptake is how often an empty site gains it for at least a second. Where the bound molecule stays that long, every collision is assumed to count, less any that a calculated saddle before that state turns back. Otherwise it's the collisions times the chance of its likeliest reaction that leaves its central atom there. It has a range where a product can fall back or carry that atom off, or where the whole molecule, if it ignored its neighbours, would fill most sites but leaves within a second, as the further step that uses that state up takes a second or no time. Where r²SCAN+rVV10 has a by-product leave within that second, its calculated exit is the further step, and gives no range. By our own criterion the inhibitor stays where a lone molecule takes the layer's form within 100 s at 100 Pa, and then can't return to the gas within a second. A form that loses an H to a metal, or an acidic one to a bare metallic nitride's N or a metal's adsorbed O (whose hop to the metal is assumed), stays instead unless it's over 0.2 eV uphill in free energy, with that H adsorbed or gone as H₂ at 0.1 Pa, and always where we lack the H's energy. The layer is then taken to be complete, unless heat removes one of its molecules, or takes one over the top of a scission on a metal (other than a β hydrogen's), within a second, which may only thin it, and the precursor then has no rate. Nor has it where a form that wouldn't last crosses such a top, or loses one of two fragments other than H, sooner than it returns to the gas. Otherwise, where no form stays the surface is taken to be clean, though a few molecules may still break there, and where only another form does, whose layer wasn't calculated, the precursor has no rate. A layer is full by our own cut-off on what a further molecule gains, and a missing molecule's site is as it was before the inhibitor came. Further bonds, cross-links and reactions of a molecule's leftover ligands are left out, and only a few sorts of loss were searched. A form that has given off a by-product is assumed not to return, though on a hydroxylated oxide it might, by taking a neighbouring OH's proton.", "the_inhibitor's_fate": {"oxidised Cu": {"r²SCAN+rVV10": ["reacts too slowly to stay", "reacts too slowly to stay", "reacts too slowly to stay"], "rev-vdW-DF2": ["reacts too slowly to stay", "reacts too slowly to stay", "reacts too slowly to stay"], "optB88-vdW": ["reacts too slowly to stay", "reacts too slowly to stay", "reacts too slowly to stay"], "HSE06-D3(BJ)": ["reacts too slowly to stay", "reacts too slowly to stay", "reacts too slowly to stay"]}, "SiO₂": {"r²SCAN+rVV10": ["reacts too slowly to stay", "reacts too slowly to stay", "reacts too slowly to stay"], "rev-vdW-DF2": ["reacts too slowly to stay", "reacts too slowly to stay", "reacts too slowly to stay"], "optB88-vdW": ["reacts too slowly to stay", "reacts too slowly to stay", "reacts too slowly to stay"], "HSE06-D3(BJ)": ["reacts too slowly to stay", "reacts too slowly to stay", "reacts too slowly to stay"], "ωB97M-V": ["reacts too slowly to stay", "reacts too slowly to stay", "reacts too slowly to stay"]}}, "log10_of_the_precursor's_uptake_on_oxidised Cu_over_that_on_SiO₂": {"without the inhibitor": {"rev-vdW-DF2": ["-7.8 to -1.7", "-6.5 to 0.5", "-5.8 to 2.7"], "optB88-vdW": ["-8.6 to -3.0", "-7.8 to -0.5", "-6.4 to 1.8"]}}, "at_250_C": {"the inhibitor": "By r²SCAN+rVV10, on oxidised Cu the inhibitor reacts too slowly to stay, and on SiO₂ it reacts too slowly to stay. On oxidised Cu the inhibitor would react in about 10^4.9 s, so a longer dose or a slightly lower barrier would leave some of it.", "without the inhibitor": "By r²SCAN+rVV10, on oxidised Cu the precursor is taken up by reacting (Ru(tmm)(CO)₃ → Ru(tmm)(CO)₂* + CO), at about 10^-6 s⁻¹, or at about 10^-3 s⁻¹ if the product of another path (O–H* + Ru(tmm)(CO)₃ → O–Ru(CO)₃(tmm·H)*), which can fall back, is used up at once. On oxidised Cu that reaction may have an easier way than the one that is given, so the rate may be too low. On SiO₂ the precursor is taken up by reacting (O–H* + Ru(tmm)(CO)₃ → O–Ru(CO)₃(tmm·H)*), at about 10^-4 s⁻¹. Its calculated uptake is left undecided between the two by all 4 methods."}}, "run_times": {"about": "Measured hours of all the calculations that this pair draws on, most of which other records share. A card is a GPU.", "programs": ["dft", "dft", "PET-MAD-S 1.6.0", "simple-dftd3 1.7"], "r²SCAN+rVV10": {"core_hours": 487.46}, "rev-vdW-DF2": {"core_hours": 23.64}, "optB88-vdW": {"core_hours": 22.66}, "HSE06-D3(BJ)": {"core_hours": 32.78, "card_hours": 0.32}, "ωB97M-V": {"core_hours": 5.39, "card_hours": 0.28}, "searches, and other runs": {"core_hours": 278.37, "card_hours": 0.29}}}